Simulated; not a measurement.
{"formula": "SrZr2Se4", "space_group": "Cmcm", "property": "electric field gradients and quadrupole couplings", "method": {"name": "r²SCAN+rVV10", "program": "dft", "known_error": "In our tests on 74 crystals, 83 quadrupole couplings of various elements lay typically 10% from the measured ones, and within 25% four times in five, though small ones can be far off."}, "notes": ["The gradients are for atoms at rest. Vzz is the tensor's principal value of largest size. A coupling is the size of eQVzz/h, for the isotope's tabulated quadrupole moment Q (Stone, IAEA, INDC(NDS)-0833, 2021). A site's number counts its element's sites in the structure's order."], "caution": "Some of these results are doubtful; see the notes after them.", "values": {"sites": {"Sr": {"Vzz_1e21_V_per_m2": 4.69, "asymmetry": 0.51, "Vzz_axis": "along c", "isotope": "87Sr", "quadrupole_coupling_size_MHz": 34.6, "highest_NQR_line_MHz": 5.65}, "Zr": {"Vzz_1e21_V_per_m2": -3.09, "asymmetry": 0.65, "isotope": "91Zr", "quadrupole_coupling_size_MHz": 13.1, "highest_NQR_line_MHz": 3.68}, "Se1": {"Vzz_1e21_V_per_m2": -1.4, "asymmetry": 0.39}, "Se2": {"Vzz_1e21_V_per_m2": -3.17, "asymmetry": 0.14}, "Se3": {"Vzz_1e21_V_per_m2": -3.98, "asymmetry": 0.66}}}, "structure": {"cell": {"a": 4, "b": 12.729, "c": 13.467}, "sites": [["Sr", "4c", 0, 0.1181, 0.25], ["Zr", "8f", 0, 0.3775, 0.0605], ["Se", "4a", 0, 0, 0], ["Se", "4c", 0, 0.4365, 0.25], ["Se", "8f", 0, 0.2671, 0.6121]], "relaxed_in": "r²SCAN+rVV10", "starting_structure": "a calculated one from the Alexandria database"}, "ground_state": {"method": "r²SCAN+rVV10", "program": "dft", "energy_above_hull_meV_per_atom": 80, "magnetic_order": "none"}, "notes_on_the_results": {"notes": ["At Zr, Se1, Se2 and Se3, a coarser mesh of k-points may change the gradient by up to a quarter, or by 0.04 × 10²¹ V/m² where it is small."]}, "run_times": {"this_property": ["r²SCAN+rVV10 single point with electric field gradients, 2 runs (14 atoms): 22 s (324 k-points) and 38 s (576 k-points) on 16 vCPUs (Intel Xeon)."]}}